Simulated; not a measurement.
{"formula": "LiFeW2O8", "space_group": "C2/c", "property": "band gap and magnetic moments under pressure", "method": {"name": "r²SCAN+U (U = 2.5 eV on Fe and 3 eV on W), from cells of slightly less and more volume with the shape and atoms relaxed, at 0 K", "program": "dft", "known_error": "In our tests of r²SCAN on nine mostly stiff crystals without moments, the gap's dE/d ln V was on average 1.0 eV from the measured one and its dE/dP 7 meV per GPa, though a soft crystal's error per GPa can be many times that, and those tests say nothing of a magnet's slopes."}, "notes": ["The slopes leave out spin–orbit coupling, which can change them.", "The remaining notes are on the crystal's structure and ground state.", "In our tests on oxides, the gap in r²SCAN with a U missed measured ones by 0.5 eV on average, and was about as often too wide as too narrow.", "r²SCAN+U can choose the wrong magnetic order, or give one to a crystal that really has none."], "caution": "Some of these results are doubtful; see the notes after them.", "values": {"gap_slope_with_pressure_meV_per_GPa": null, "gap_slope_with_log_volume_eV": null, "least_direct_gap_slope_with_log_volume_eV": -0.77, "log_moment_slope_with_log_volume": 0.04, "hydrostatic_bulk_modulus_GPa": 118}, "structure": {"cell": {"a": 9.303, "b": 11.442, "c": 4.901, "beta": 90.59}, "sites": [["Li", "4e", 0, 0.1585, 0.25], ["Fe", "4e", 0, 0.6666, 0.25], ["W", "8f", 0.2469, 0.0915, 0.745], ["O", "8f", 0.1203, 0.3184, 0.088], ["O", "8f", 0.122, 0.1937, 0.6051], ["O", "8f", 0.137, 0.4408, 0.574], ["O", "8f", 0.1456, 0.0485, 0.0558]], "relaxed_in": "r²SCAN+U (U = 2.5 eV on Fe and 3 eV on W)", "starting_structure": "a measured one from the Crystallography Open Database"}, "ground_state": {"method": "r²SCAN+U", "program": "dft", "energy_above_hull_meV_per_atom": 0, "band_gap_eV": 2.77, "band_gap_with_spin_orbit_eV": 2.76, "magnetic_order": "antiferromagnetic"}, "notes_on_the_results": {"notes": ["With 2% less and more volume (steps of 0.02 in ln V), and the shape and atoms relaxed, in the same magnetic order, the pressure changes by +2.51 and −2.21 GPa, which is a bulk modulus of 118 GPa. Each 1% of volume changes a by 0.36%, b by 0.40% and c by 0.24%, and the angles too.", "The r²SCAN+U gap changes by +12 meV when squeezed and by −21 meV when stretched. Those make no single slope. The squeezed side alone gives a dE/d ln V of −0.59 eV and the stretched side −1.04, and neither counts as a result.", "The least direct gap changes by +13 meV when squeezed and by −17 meV when stretched, so its dE/d ln V is −0.77 eV and its dE/dP is 6.5 meV per GPa.", "The integral of the spin density's size, which is 0.41 μB per atom, changes by −0.08% when squeezed and by +0.07% when stretched, so d ln m/d ln V is 0.04.", "A slope of under 1 eV in the volume is within the method's error, so even its sign is unsure."]}, "run_times": {"this_property": ["r²SCAN+U relaxation in a fixed cell, 9 runs (48 atoms, 80 k-points, spin-polarised): from 84 s (4 steps) to 2.6 min (7 steps) on 16 vCPUs (AMD EPYC), summing to 18 min.", "r²SCAN+U single point with band energies, 3 runs (48 atoms, 80 k-points, bands at 67 k-points, spin-polarised): 66 to 93 s each on 16 vCPUs (AMD EPYC), summing to 3.8 min.", "Together these used 5.9 vCPU-hours."]}}